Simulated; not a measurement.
{"formula": "HfNiAl3", "space_group": "Pnma", "property": "optical response and colour of a metal", "method": {"name": "r²SCAN", "program": "dft", "known_error": "In our tests on 21 metals, its reflectance near 633 nm missed the measured one by 4 percentage points in the median, but by 19 to 28 in copper, TiN and AuAl₂, and in an earlier test by 38 in VN."}, "notes": ["The spectrum is that of independent particles, without local fields or spin–orbit coupling. The free electrons' damping isn't calculated, but taken as 0.1 eV. The transitions between bands are smeared by 0.1 eV, and their lifetimes, which would smooth peaks and dips, are left out.", "A reflectance is a flat surface's at normal incidence, and the colour is that of its mirror reflection in daylight. They and ε are means over polarisations. The film is free-standing and has that mean ε, and the sunlight is AM1.5G. The sphere is far smaller than the wavelength, and a value for a range is a mean over photon energy.", "The lowest plasmon is taken as the first energy at which ε₁ rises through zero with an ε₂ under 2, or under 5 if that zero is sharp. The strongest peak of energy loss can lie far higher. Over 8 eV ε₁ often grazes zero, so the plasmon can be many eV wide, and another zero could have counted. Its energy hasn't been tested against measurement."], "structure": {"cell": {"a": 7.896, "b": 3.875, "c": 10.188}, "sites": [["Hf", "4c", 0.1801, 0.25, 0.0087], ["Ni", "4c", 0.1076, 0.25, 0.3545], ["Al", "4c", 0.0582, 0.25, 0.5822], ["Al", "4c", 0.3568, 0.25, 0.7157], ["Al", "4c", 0.3901, 0.25, 0.2976]], "relaxed_in": "r²SCAN", "starting_structure": "a calculated one from the Alexandria database"}, "values": {"unscreened_plasma_energy_of_free_electrons_eV": 3.28, "least_unscreened_plasma_energy_over_polarisations_eV": 2.54, "polarisation_of_plasmon_and_onset": "along b", "lowest_plasmon_eV": 17.35, "interband_onset_eV": null, "reflectance_percent": {"450 nm": 52, "550 nm": 50, "633 nm": 53, "650 nm": 53}, "permittivity_at_633_nm": {"ε1": 3.1, "ε2": 22}, "interband_ε2": {"0.5 eV": 59, "0.75 eV": 36, "1 eV": 28, "1.25 eV": 30, "1.5 eV": 27, "2 eV": 22, "3 eV": 19, "5 eV": 11}, "colour_CIELAB": {"L*": 77, "a*": 2, "b*": -1, "C*": 2}, "sunlight_absorbed_by_an_opaque_piece_percent": 44, "daylight_through_a_10_nm_film_percent": 22, "width_of_hyperbolic_range_eV": 0.0, "absorption_of_a_small_sphere_in_water_um2_per_um3": {"400 to 700 nm": 12, "700 to 1350 nm": 4.6}, "mean_interband_ε2_from_800_to_2500_nm": 33}, "ground_state": {"method": "r²SCAN", "program": "dft", "energy_above_hull_meV_per_atom": 72, "magnetic_order": "none"}, "notes_on_the_results": {"notes": ["The free electrons' plasma energy is 3.28 eV (2.5 along a, 4.4 along b and 2.5 along c). The plasmon is given for light polarised along b, where the crystal conducts best. That polarisation's ε₁ first rises through zero at 1.19 eV, but with an ε₂ of 24 that is too damped to count as a plasmon. The lowest zero that is sharp, or has little loss, is the plasmon at 17.35 eV.", "For light polarised along b, the ε₂ of the transitions between bands is already over 1 at 0.3 eV, the lowest energy that is looked at, so no onset is given. A clear window, in which it stays under 1 just above the plasmon, is looked for only where the plasmon lies under 5 eV.", "At 633 nm, depending on the polarisation, it reflects 58% along a, 49% along b and 51% along c, a contrast of 9 points.", "The absorption of a small sphere of it in water has no strong, clear peak between 0.5 and 5 eV, but rises to 50 μm² per μm³ by 5 eV. The sphere's plasmon needs ε₁ near −3.5 and a small ε₂.", "From 0.3 eV, the lowest energy that is looked at, to 1.18 eV, ε₁ is negative for one polarisation and positive for another, and that is the widest of several such stretches. But to count as hyperbolic it has to be larger in size than ε₂ in both, and no such range is 0.05 eV wide. Within that stretch it comes nearest at 0.88 eV, where ε is 11 + 25i along a, −13 + 29i along b and 7.9 + 35i along c."]}, "run_times": {"this_property": ["r²SCAN single point with independent-particle optics (20 atoms, 192 k-points, 96-point k-mesh for the optics, 242 bands, k·p interpolation between the k-points): 64 s on 16 vCPUs (AMD EPYC)."]}}